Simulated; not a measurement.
{"formula": "AgSn3Se4", "space_group": "Cmmm", "property": "orbital make-up of the electronic states", "method": {"name": "r²SCAN+rVV10, with Löwdin's projections of the states", "program": "our DFT code", "known_error": "In our tests on 61 crystals, our DFT code and VASP agreed within 0.05 eV on a centre and 1 point on a share nine times in ten, but another choice of orbitals often changes a share by 10 to 60% of itself, and typically moves a centre by 0.1 eV, or by 0.3 for an early metal's d and 0.7 for a metal's p."}, "notes": ["Our DFT code projects the states on free atoms' orbitals, made orthogonal by Löwdin's method, and our own script averages over energy, so counts and shares are approximate.", "A shell's centre is the mean energy of the middle 80% of its filled states, over all its element's atoms, and its marks are the means around their 10% and 90% points. Its count includes its share of the bonds, so a formally empty shell has one too.", "Energies are from the Fermi level, and states are counted down to −12 eV, or −17 for Sn 5s, Sn 5p and Se 4p. A shell may have gaps between its marks, so its centre is a mean and needn't be a level. Weight in a distant band can pull a mark far out, and the centre too.", "Densities of states are of both spins, and are converged to about 5%, except beside narrow peaks and in dips. Those at the Fermi level are averaged over about 0.1 eV, so beside a steep edge they take in its tail.", "The rest of the states lies in shells that aren't named, such as most elements' outer s, or in no orbital, as between the atoms. Most metals' empty p shells aren't projected on, so their neighbours' counts and shares take in part of that weight.", "These states are calculated without spin–orbit coupling, which would split Se 4p and Sn 5p."], "structure": {"cell": {"a": 8.216, "b": 11.621, "c": 4.141}, "sites": [["Ag", "2a", 0, 0, 0], ["Sn", "2b", 0.5, 0, 0], ["Sn", "4f", 0.25, 0.25, 0.5], ["Se", "4h", 0.2428, 0, 0.5], ["Se", "4i", 0, 0.2459, 0]], "relaxed_in": "r²SCAN+rVV10", "starting_structure": "a calculated one from the Alexandria database"}, "values": {"filled_shells": {"Ag 4d": {"electrons_per_atom": 9.8, "centre_eV": -3.94, "lower_mark_eV": -4.8, "upper_mark_eV": -2.5}, "Sn 5s": {"electrons_per_atom": 1.8, "centre_eV": -6.2, "lower_mark_eV": -9.6, "upper_mark_eV": -0.9}, "Sn 5p": {"electrons_per_atom": 1.8, "centre_eV": null, "lower_mark_eV": null, "upper_mark_eV": -1.3}, "Se 4p": {"electrons_per_atom": 4.5, "centre_eV": -3.37, "lower_mark_eV": -6.6, "upper_mark_eV": -1.1}}, "states_at_the_fermi_level_per_eV_per_atom": 0.41, "mean_states_per_eV_per_atom_in_ranges_from_the_fermi_level": {"−1.5 to 0 eV": 0.41, "−0.3 to 0 eV": 0.36, "0 to 0.3 eV": 0.37, "0 to 1.5 eV": 0.16}, "shares_at_the_fermi_level_percent": {"Se 4p": 53, "Sn 5s": 24, "Sn 5p": 12, "Ag 4d": 5, "the rest": 5}, "states_at_the_fermi_level_per_eV_per_atom_of_its_element": {"Ag 4d": 0.16, "Sn 5s": 0.26, "Sn 5p": 0.13, "Se 4p": 0.43}}, "ground_state": {"method": "r²SCAN+rVV10", "program": "our DFT code", "energy_above_hull_meV_per_atom": 37, "magnetic_order": "none"}, "notes_on_the_results": {"notes": ["Part of Sn 5p lies far down, among the s bands, which pull its lower mark down to −13.6 eV, and can pull its centre too, which comes out at −4.80 eV, so neither is given as a value.", "Within 1.5 eV of the Fermi level the density of states, per eV and atom and averaged over about 0.1 eV, is highest (0.53) at −1.35 eV. Within 1.5 eV of the Fermi level it is lowest (0.005) at +0.70 eV."]}, "run_times": {"this_property": ["Our DFT code, r²SCAN+rVV10 single point with density of states (8 atoms, 324 k-points, 1,600-point k-mesh for the density of states): 24 s on 16 vCPUs (AMD EPYC)."]}}